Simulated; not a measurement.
{"formula": "In2HfF6", "space_group": "P-3m1", "property": "electric field gradients and quadrupole couplings", "method": {"name": "r²SCAN", "program": "dft", "known_error": "In our tests on 74 crystals, 83 quadrupole couplings of various elements lay typically 10% from the measured ones, and within 25% four times in five, though small ones can be far off."}, "notes": ["The gradients are for atoms at rest. Vzz is the tensor's principal value of largest size. A coupling is the size of eQVzz/h, for the isotope's tabulated quadrupole moment Q (Stone, IAEA, INDC(NDS)-0833, 2021).", "Spin–orbit coupling is left out, which can move the gradients at and beside In and Hf. In our tests it moved some heavy elements' by next to nothing, and Bi's in Bi₂Se₃ by over half.", "The remaining notes are on the crystal's structure and ground state.", "The gap of a halide in r²SCAN is typically 25 to 35% too narrow, by our tests."], "caution": "The crystal's structure or ground state is in some doubt; see the notes after the results.", "structure": {"cell": {"a": 5.778, "c": 6.576}, "sites": [["In", "2d", "1/3", "2/3", 0.5873], ["Hf", "1a", 0, 0, 0], ["F", "6i", 0.1625, 0.8375, 0.8223]], "relaxed_in": "r²SCAN", "starting_structure": "a calculated one from the Open Quantum Materials Database"}, "values": {"sites": {"In": {"Vzz_1e21_V_per_m2": -9.38, "asymmetry": 0.0, "Vzz_axis": "along c", "isotope": "115In", "quadrupole_coupling_size_MHz": 175, "highest_NQR_line_MHz": 29.2}, "Hf": {"Vzz_1e21_V_per_m2": -2.89, "asymmetry": 0.0, "isotope": "177Hf", "quadrupole_coupling_size_MHz": 236, "highest_NQR_line_MHz": 50.5}, "F": {"Vzz_1e21_V_per_m2": 6.52, "asymmetry": 0.0}}}, "ground_state": {"method": "r²SCAN", "program": "dft", "energy_above_hull_meV_per_atom": 27, "magnetic_order": "none"}, "notes_on_the_results": {"notes": ["By Löwdin's projections, In's p orbital along the axis of Vzz holds 0.32 electrons, and the two across it 0.27 each on average. These counts move charge from anions to cations, so they compare only between sites with like neighbours, and to about 0.03 electron. In our tests an imbalance of under 0.2 electron followed the gradient poorly.", "The remaining notes are on the crystal's structure and ground state.", "The crystal's relaxation moved far from the starting structure."]}, "run_times": {"this_property": ["r²SCAN single point with electric field gradients (9 atoms, 288 k-points): 14 s on 4 vCPUs (Intel Xeon).", "r²SCAN single point (9 atoms, 288 k-points): 12 s on 4 vCPUs (Intel Xeon).", "Together these used 1.7 vCPU-minutes."]}}